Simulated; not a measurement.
{"material": "amorphous SiO₂/largely crystalline HfO₂ with an oxide layer of 75% Gd and 25% Ca", "family": "dipole layers between amorphous silica and largely crystalline hafnia", "design": {"dopant": "Gd", "codopant": "Ca", "share": 25}, "added_cations_1e14_per_cm2": {"Ca": 1.81, "Gd": 5.44}, "method": "Learned potentials made this structure. NEP89 quenched the two films, and PET-MAD relaxed them, and then, with every mass set to 25 u, melted the middle of the stack at 5000 K, held it at 3200 K for 4.5 ps, cooled it to 1400 K in 9 ps and then to 100 K, and relaxed it. r²SCAN in VASP at 420 eV (PAW, Γ point, dipole correction) then relaxed it for up to 12 steps, towards 0.12 eV/Å. Atoms tagged 0 stayed where the potentials put them, and those tagged 2 moved as one body. A threshold shift is the vacuum step of a blank, which is the same stack with a layer of HfO₂, less this stack's. The learned potential is poor for open 4f shells, so it melted Y in place of Gd, and only the DFT relaxation tells the two apart. There Gd is trivalent, with its 4f electrons held in the core, so their levels are left out of the gap. Our DFT code has no PAW file of Eu, Gd or Yb with 4f in the core, so VASP calculated these cells. The undoped ones are our DFT code's.", "check_against_measurements": "This method missed its check: for six elements, differences between mean shifts were 0.32 V off, where 0.25 was allowed and predicting no change gives 0.44. That supports a large change's direction, and not its size. The other quantities are unchecked. No measured shift was compared for Ca. Measured with Gd alone, in other stacks: about −0.35 V from a cap of unknown dose, though +0.11 V without the gate's silicon overlayer (Caraveo-Frescas et al., Applied Physics Letters, 2012).", "limits": "There is no silicon channel, gate metal or fixed charge, and the layer was put at the interface by hand. The potentials have no explicit long-range electrostatics. PET-MAD's energies favour large dipoles more than r²SCAN's do, so it probably exaggerates differences between layers. The slab's free faces can set its gap. The melt's height is fixed by an assumed volume for each oxide, which the added thickness mostly repeats.", "note": "This is one small glass. Its step scatters from glass to glass by 0.6 to 1.2 V, depending on the layer, so only the mean of many is a prediction. A state's shares are of its weight inside VASP's PAW spheres, and another division would give other shares.", "zero_of_the_shifts": "The blank only adds HfO₂ to HfO₂, which should shift nothing, yet its vacuum step lies 0.26 ± 0.05 V from that of the stack with no layer, for an unknown cause. So the zero of these shifts is unsure by about that much, and those from the blank were mostly more negative than the measured ones.", "threshold_shift_of_all_cells_V": {"mean": -0.67, "standard_error": 0.079, "cells": 127, "mean_from_the_stack_with_no_layer": -0.409}, "r2SCAN": {"vacuum_step_hafnia_less_silica_eV": -0.929, "slab_gap_eV": 3.935, "highest_filled_state_shares": {"O": 0.86, "Si": 0.0, "Hf": 0.12, "Gd": 0.0, "Ca": 0.01}, "lowest_empty_state_shares": {"O": 0.14, "Si": 0.0, "Hf": 0.86, "Gd": 0.0, "Ca": 0.0}, "threshold_shift_V": -0.466, "largest_force_left_eV_per_angstrom": 0.143, "dopants": {"Ca": {"effective_coordination_number": 4.22, "oxygen_bond_angstrom": 2.283, "share_of_its_oxygens_on_Si": 0.56, "share_of_its_oxygens_on_Hf": 0.33}, "Gd": {"effective_coordination_number": 5.15, "oxygen_bond_angstrom": 2.279, "share_of_its_oxygens_on_Si": 0.33, "share_of_its_oxygens_on_Hf": 0.62}}, "Si_O_Si_bridges": 45, "oxygens_on_one_Si": 7, "O_O_bonds": 0}, "structure_from_the_learned_potentials": {"cell_angstrom": [10.5, 10.5, 29.0], "elements": "O O Si O Si O O O O O Si Si O O O O O O O Si O O Si O O O O O Si O O O O Si O Si O Si O O Si O O O Si O O O Si O Si Si Si Si Si O O O O O O O O O Si Si Si Si O Si O Si O O O Hf O O O O O O O Hf Hf O O O O O Hf Hf O O O O O O Hf Hf O O Hf O Hf O O Hf Hf O Hf Hf O O Hf O Hf O O Hf O O O O O O Hf O Hf O O Hf O O O Hf O Hf Hf O O Hf Hf O Gd Gd O O Gd O O O O O O Gd O Gd Ca O Gd O Ca", "tags": "1110110010000111110001001100101010111010100110110100000000110000011111112122121211122221112122111121111112211221122212222121222211221112112221121111111111111111111", "positions_angstrom": [[2.894, 3.532, 11.667], [10.28, 4.64, 9.529], [1.272, 0.777, 9.328], [2.556, 7.418, 8.689], [2.176, 1.774, 12.142], [8.894, 0.953, 12.955], [2.048, 0.667, 7.862], [3.734, 3.728, 5.928], [10.242, 1.461, 9.409], [0.396, 8.59, 7.644], [4.088, 7.032, 8.338], [5.14, 9.681, 6.809], [4.251, 5.845, 7.251], [3.253, 1.928, 13.409], [3.672, 8.663, 11.609], [8.883, 3.466, 11.958], [0.267, 7.305, 10.024], [0.974, 5.461, 11.717], [7.866, 5.01, 7.539], [4.957, 4.532, 6.612], [5.914, 10.472, 8.011], [8.387, 10.368, 8.964], [1.022, 4.642, 8.502], [4.654, 8.32, 7.548], [6.296, 1.948, 13.212], [6.481, 9.027, 10.235], [7.579, 8.41, 7.84], [7.849, 2.363, 8.278], [9.628, 2.513, 13.019], [9.134, 9.117, 5.767], [0.691, 2.326, 12.637], [1.551, 3.405, 7.59], [7.216, 4.22, 9.924], [1.189, 8.236, 8.992], [8.5, 8.48, 11.985], [10.274, 5.853, 10.645], [6.582, 10.073, 12.607], [7.139, 3.821, 8.358], [3.563, 5.987, 11.801], [9.204, 5.132, 5.396], [2.428, 4.956, 11.125], [6.347, 9.361, 5.734], [3.873, 10.435, 6.136], [2.297, 4.984, 9.498], [6.966, 8.683, 11.774], [7.524, 7.031, 5.653], [6.554, 4.74, 12.379], [2.135, 1.557, 10.441], [2.306, 0.413, 6.278], [1.179, 9.667, 9.799], [7.704, 5.474, 5.99], [7.001, 9.549, 8.834], [0.225, 5.644, 5.784], [2.143, 3.384, 6.048], [7.676, 8.526, 6.214], [5.615, 3.677, 7.829], [6.231, 4.824, 5.584], [2.024, 1.841, 5.545], [4.805, 6.872, 9.769], [7.66, 1.43, 10.789], [0.423, 7.21, 5.328], [0.58, 5.734, 7.377], [1.295, 9.807, 5.612], [1.266, 4.502, 5.219], [0.193, 8.676, 6.052], [4.503, 7.294, 11.322], [7.784, 4.58, 11.416], [8.576, 1.389, 9.396], [8.796, 5.882, 11.238], [7.309, 1.029, 12.356], [1.902, 0.067, 12.37], [2.774, 9.274, 12.882], [9.224, 6.907, 21.946], [0.497, 3.092, 19.769], [7.475, 9.66, 23.72], [5.727, 8.371, 23.34], [3.838, 0.333, 20.08], [2.229, 4.387, 21.756], [6.209, 8.202, 18.354], [3.978, 1.977, 23.779], [7.806, 6.242, 16.201], [3.909, 8.359, 19.617], [9.416, 0.225, 17.955], [9.231, 3.128, 23.344], [0.476, 0.543, 22.246], [5.732, 4.379, 21.76], [0.48, 1.977, 23.773], [2.083, 0.284, 18.04], [0.473, 0.359, 20.068], [7.586, 10.482, 19.958], [9.225, 8.372, 23.339], [9.43, 9.515, 19.651], [3.972, 9.661, 23.714], [7.476, 7.219, 23.767], [9.208, 2.778, 17.902], [0.623, 9.633, 15.373], [4.178, 3.048, 19.371], [5.748, 5.452, 18.036], [7.476, 5.788, 22.24], [7.659, 1.358, 18.144], [9.124, 7.951, 18.456], [5.735, 0.82, 18.457], [5.557, 9.626, 19.591], [0.662, 1.773, 16.227], [2.21, 9.457, 19.643], [3.974, 7.221, 23.766], [3.976, 4.416, 23.712], [2.326, 4.201, 19.561], [0.522, 1.712, 18.246], [0.472, 9.662, 23.711], [3.975, 5.79, 22.24], [7.524, 6.639, 17.99], [3.98, 5.508, 20.123], [7.48, 1.975, 23.781], [3.977, 0.543, 22.252], [0.478, 4.418, 23.708], [3.831, 1.463, 17.994], [5.73, 9.63, 21.762], [2.227, 6.909, 21.942], [5.731, 3.125, 23.347], [2.229, 1.657, 21.958], [7.306, 2.997, 19.456], [5.726, 6.903, 21.95], [0.545, 8.265, 20.109], [2.224, 9.633, 21.756], [9.229, 4.382, 21.757], [2.229, 3.129, 23.342], [5.73, 1.654, 21.965], [2.395, 9.278, 16.178], [5.89, 7.491, 12.141], [9.227, 1.658, 21.96], [7.478, 0.54, 22.253], [7.545, 5.547, 20.056], [7.339, 0.93, 16.201], [3.583, 9.648, 14.234], [2.225, 8.373, 23.336], [2.118, 5.639, 18.202], [5.718, 4.319, 19.658], [0.476, 5.792, 22.234], [7.481, 4.416, 23.715], [9.22, 9.632, 21.76], [9.179, 4.106, 19.591], [0.442, 6.828, 18.648], [0.477, 7.222, 23.762], [4.004, 6.868, 18.013], [4.782, 3.674, 12.998], [2.219, 2.904, 17.891], [1.679, 8.099, 13.122], [9.549, 0.634, 15.486], [3.163, 7.437, 15.948], [3.631, 4.634, 14.465], [9.445, 5.432, 18.114], [1.795, 8.266, 17.936], [4.254, 2.216, 16.17], [0.967, 4.942, 15.324], [5.199, 0.619, 15.057], [4.145, 10.178, 16.764], [2.26, 3.163, 15.471], [10.496, 9.177, 11.992], [9.374, 2.814, 14.548], [2.269, 6.28, 14.362], [0.464, 5.546, 20.182], [9.316, 4.606, 15.916]]}, "structure_after_r2SCAN": {"cell_angstrom": [10.5, 10.5, 29.0], "elements": "O O Si O Si O O O O O Si Si O O O O O O O Si O O Si O O O O O Si O O O O Si O Si O Si O O Si O O O Si O O O Si O Si Si Si Si Si O O O O O O O O O Si Si Si Si O Si O Si O O O Hf O O O O O O O Hf Hf O O O O O Hf Hf O O O O O O Hf Hf O O Hf O Hf O O Hf Hf O Hf Hf O O Hf O Hf O O Hf O O O O O O Hf O Hf O O Hf O O O Hf O Hf Hf O O Hf Hf O Gd Gd O O Gd O O O O O O Gd O Gd Ca O Gd O Ca", "tags": "1110110010000111110001001100101010111010100110110100000000110000011111112122121211122221112122111121111112211221122212222121222211221112112221121111111111111111111", "positions_angstrom": [[2.937, 3.555, 11.632], [10.309, 4.608, 9.55], [1.274, 0.756, 9.314], [2.556, 7.418, 8.689], [2.263, 1.798, 12.031], [8.977, 0.941, 12.799], [2.048, 0.667, 7.862], [3.734, 3.728, 5.928], [10.252, 1.452, 9.379], [0.396, 8.59, 7.644], [4.088, 7.032, 8.338], [5.14, 9.681, 6.809], [4.251, 5.845, 7.251], [3.403, 1.875, 13.248], [3.79, 8.713, 11.4], [8.986, 3.422, 11.775], [0.274, 7.26, 9.942], [1.035, 5.471, 11.694], [7.866, 5.01, 7.539], [4.957, 4.532, 6.612], [5.914, 10.472, 8.011], [8.392, 10.364, 8.916], [1.022, 4.642, 8.502], [4.654, 8.32, 7.548], [6.38, 1.975, 13.108], [6.524, 9.016, 10.244], [7.579, 8.41, 7.84], [7.849, 2.363, 8.278], [9.698, 2.516, 12.887], [9.134, 9.117, 5.767], [0.804, 2.357, 12.678], [1.551, 3.405, 7.59], [7.209, 4.244, 9.918], [1.189, 8.236, 8.992], [8.538, 8.431, 12.014], [10.317, 5.867, 10.628], [6.637, 10.071, 12.59], [7.139, 3.821, 8.358], [3.616, 6.01, 11.732], [9.204, 5.132, 5.396], [2.479, 4.972, 11.07], [6.347, 9.361, 5.734], [3.873, 10.435, 6.136], [2.328, 4.989, 9.456], [7.015, 8.655, 11.778], [7.524, 7.031, 5.653], [6.711, 4.752, 12.423], [2.142, 1.634, 10.354], [2.306, 0.413, 6.278], [1.218, 9.666, 9.781], [7.704, 5.474, 5.99], [7.001, 9.549, 8.834], [0.225, 5.644, 5.784], [2.143, 3.384, 6.048], [7.676, 8.526, 6.214], [5.615, 3.677, 7.829], [6.231, 4.824, 5.584], [2.024, 1.841, 5.545], [4.883, 6.825, 9.717], [7.641, 1.414, 10.713], [0.423, 7.21, 5.328], [0.58, 5.734, 7.377], [1.295, 9.807, 5.612], [1.266, 4.502, 5.219], [0.193, 8.676, 6.052], [4.578, 7.301, 11.244], [7.862, 4.575, 11.372], [8.599, 1.376, 9.354], [8.85, 5.882, 11.237], [7.35, 1.021, 12.268], [1.946, 0.105, 12.212], [2.814, 9.281, 12.61], [9.131, 6.951, 21.545], [0.408, 3.174, 19.424], [7.382, 9.704, 23.318], [5.634, 8.415, 22.938], [3.724, 0.381, 19.703], [2.136, 4.432, 21.355], [6.133, 8.254, 18.031], [3.885, 2.021, 23.377], [7.716, 6.492, 15.793], [3.793, 8.432, 19.211], [9.323, 0.266, 17.637], [9.138, 3.173, 22.943], [0.383, 0.588, 21.844], [5.639, 4.423, 21.358], [0.387, 2.022, 23.372], [1.976, 0.337, 17.707], [0.376, 0.404, 19.702], [7.493, 10.529, 19.593], [9.132, 8.416, 22.937], [9.336, 9.548, 19.294], [3.879, 9.706, 23.312], [7.383, 7.264, 23.365], [9.137, 2.794, 17.594], [0.508, 9.607, 14.861], [4.087, 3.127, 19.018], [5.702, 5.497, 17.636], [7.383, 5.832, 21.838], [7.555, 1.412, 17.876], [9.006, 7.993, 18.133], [5.632, 0.898, 18.155], [5.44, 9.681, 19.216], [0.624, 1.681, 15.944], [2.103, 9.493, 19.264], [3.88, 7.266, 23.364], [3.883, 4.461, 23.31], [2.235, 4.271, 19.189], [0.431, 1.756, 17.958], [0.379, 9.707, 23.309], [3.882, 5.835, 21.838], [7.428, 6.72, 17.609], [3.897, 5.572, 19.727], [7.387, 2.019, 23.379], [3.884, 0.588, 21.85], [0.385, 4.462, 23.306], [3.732, 1.508, 17.701], [5.637, 9.674, 21.36], [2.134, 6.954, 21.54], [5.638, 3.17, 22.945], [2.136, 1.702, 21.556], [7.203, 3.078, 19.09], [5.633, 6.948, 21.548], [0.451, 8.311, 19.73], [2.131, 9.678, 21.354], [9.136, 4.427, 21.355], [2.136, 3.173, 22.941], [5.636, 1.698, 21.563], [2.28, 9.361, 15.841], [5.921, 7.473, 12.129], [9.134, 1.702, 21.559], [7.385, 0.585, 21.851], [7.452, 5.609, 19.674], [7.224, 0.985, 15.965], [3.566, 9.625, 14.0], [2.132, 8.418, 22.934], [2.004, 5.708, 17.84], [5.63, 4.387, 19.277], [0.382, 5.837, 21.833], [7.388, 4.46, 23.313], [9.127, 9.677, 21.358], [9.092, 4.178, 19.206], [0.324, 6.884, 18.264], [0.384, 7.266, 23.36], [3.936, 6.915, 17.619], [4.874, 3.73, 12.969], [2.115, 2.944, 17.574], [1.744, 8.09, 12.788], [9.404, 0.642, 15.289], [3.044, 7.54, 15.629], [3.612, 4.686, 14.369], [9.322, 5.491, 17.706], [1.605, 8.355, 17.536], [4.196, 2.244, 15.912], [0.845, 4.947, 15.014], [5.144, 0.623, 14.786], [4.03, 10.175, 16.532], [2.141, 3.143, 15.177], [10.42, 9.338, 12.546], [9.296, 2.836, 14.38], [2.197, 6.282, 14.088], [0.335, 5.61, 19.785], [9.158, 4.793, 15.482]]}, "run_times": ["melt and quench of 2 cells with the learned potential PET-MAD, 64 runs (163 atoms): 2,271 to 5,568 s each on 4 vCPUs (AMD EPYC, Intel Xeon).", "r²SCAN relaxation in VASP, 127 runs (163 atoms): 936 to 10,244 s each on 16 vCPUs (AMD EPYC, Intel Xeon).", "HSE06 single point in VASP, 4 runs (163 atoms): 1,462 to 2,427 s each on 16 vCPUs (AMD EPYC, Intel Xeon)."]}